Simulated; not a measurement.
{"formula": "LaSn2Bi3", "space_group": "Pmc2_1", "property": "Mössbauer parameters", "of": {"nucleus": "119Sn"}, "method": {"name": "r²SCAN+rVV10", "program": "dft", "known_error": "In our tests its isomer shifts missed 27 measured ones by 0.12 mm/s on average, and its splittings were typically a quarter off, and too large for tin(II)."}, "notes": ["The parameters are for atoms at rest. Velocities are for the γ ray of 23.87 keV. The splitting has the sign of eQVzz, for the excited level's tabulated quadrupole moment Q of −132 mb (Stone, IAEA, INDC(NDS)-0833, 2021). A site's number counts its element's sites in the structure's order.", "The isomer shift is against CaSnO₃ or SnO₂, from the density at the nucleus by a straight line that is fitted to the measured shifts of 27 sites. How well it ranks similar crystals hasn't been tested.", "Spin–orbit coupling is left out, which can move the gradients at and beside Sn and Bi. In our tests it moved some heavy elements' by next to nothing, and Bi's in Bi₂Se₃ by over half.", "Where the asymmetry is near 1, the signs and Vzz's axis say little."], "caution": "The crystal's structure or ground state is in some doubt; see the notes after the results.", "values": {"sites": {"Sn1": {"isomer_shift_mm_per_s": 2.58, "quadrupole_splitting_mm_per_s": 1.19, "Vzz_1e21_V_per_m2": -13.9, "asymmetry": 0.48, "Vzz_axis": "at 13° to its shortest bond (to Bi)"}, "Sn2": {"isomer_shift_mm_per_s": 2.42, "quadrupole_splitting_mm_per_s": 0.18, "Vzz_1e21_V_per_m2": -1.97, "asymmetry": 0.91, "Vzz_axis": "at 79° to its shortest bond (to Bi)"}}, "mean_isomer_shift_mm_per_s": 2.5}, "structure": {"cell": {"a": 4.457, "b": 11.848, "c": 7.376}, "sites": [["La", "2a", 0, 0.1285, 0], ["Sn", "2a", 0, 0.1689, 0.4559], ["Sn", "2b", 0.5, 0.44, 0.4922], ["Bi", "2a", 0, 0.3584, 0.7181], ["Bi", "2b", 0.5, 0.0508, 0.6803], ["Bi", "2b", 0.5, 0.3241, 0.1312]], "relaxed_in": "r²SCAN+rVV10", "starting_structure": "a calculated one from the Alexandria database"}, "ground_state": {"method": "r²SCAN+rVV10", "program": "dft", "energy_above_hull_meV_per_atom": 85, "magnetic_order": "none"}, "notes_on_the_results": {"notes": ["By Löwdin's projections, Sn1's valence shell holds 1.61 s and 2.39 p electrons, of which the p orbital along the axis of Vzz holds 0.88 electrons, and the two across it 0.75 each on average; Sn2's valence shell holds 1.55 s and 2.35 p electrons, of which the p orbital along the axis of Vzz holds 0.79 electrons, and the two across it 0.78 each on average. These counts move charge from anions to cations, so they compare only between sites with like neighbours, and to about 0.03 electron. In our tests an imbalance of under 0.2 electron followed the gradient poorly. In a few test crystals an s electron was worth about +3.6 mm/s of shift, and a p electron −0.4.", "The remaining notes are on the crystal's structure and ground state.", "The crystal's relaxation moved far from the starting structure.", "Spin–orbit coupling takes the ground state's density of states at the Fermi level from 0.23 to 0.33 per eV per atom."]}, "run_times": {"this_property": ["r²SCAN+rVV10 single point with electric field gradients, 2 runs (12 atoms): 30 s (240 k-points) and 59 s (504 k-points) on 16 vCPUs (Intel Xeon).", "r²SCAN+rVV10 single point (12 atoms, 240 k-points): 29 s on 16 vCPUs (Intel Xeon).", "Together these used 31 vCPU-minutes."]}}